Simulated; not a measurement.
{"formula": "LiMn2O2(PO4)2", "space_group": "P1", "property": "refractive index and optical absorption", "method": {"name": "r²SCAN+U by independent particles, moved to HSE06's gap, without excitons, local fields, phonons or spin–orbit coupling", "program": "dft", "known_error": "We have no test on magnets, and in our tests on 54 other crystals with direct gaps over 1.2 eV, it missed the refractive index measured below the gap by 3% on average."}, "notes": ["The onsets share the error of HSE06's gap. In our tests on 44 magnetic insulators of 3d metals, HSE06 missed the measured gap, mostly an edge of absorption, by 0.7 eV on average, and was usually too wide.", "Coordinates of k are in the reciprocal axes of the conventional cell.", "The remaining notes are on the crystal's structure and ground state.", "In our tests on oxides, the gap in r²SCAN with a U missed measured ones by 0.5 eV on average, and was about as often too wide as too narrow.", "r²SCAN+U can choose the wrong magnetic order, or give one to a crystal that really has none."], "caution": "Some of these results are doubtful; see the notes after them.", "values": {"refractive_index_at_long_wavelengths": 2.14, "electronic_permittivity": 4.56, "refractive_index_at_589_nm": 2.31, "refractive_index_at_589_nm_by_polarisation": {"at 17° from a": 2.12, "nearly perpendicular to the ac plane": 2.16, "at 3° from c": 2.62}, "birefringence_at_long_wavelengths": 0.302, "birefringence_at_589_nm": 0.505, "abbe_number": null, "onset_of_direct_absorption_at_1_per_μm_eV": 2.68, "onset_above_band_gap_eV": 0.06, "onset_of_direct_absorption_at_10_per_μm_eV": 2.69, "direct_absorption_at_589_nm_per_μm": 0, "efficiency_of_an_ideal_solar_cell_0.5_μm_thick_by_direct_absorption_percent": 8.9}, "structure": {"cell": {"a": 5.07, "b": 5.157, "c": 6.896, "alpha": 106.83, "beta": 107.92, "gamma": 98.84}, "sites": [["Li", "1a", 0, 0, 0], ["Mn", "1a", 0.7361, 0.3673, 0.7988], ["Mn", "1a", 0.7399, 0.3724, 0.2909], ["P", "1a", 0.0603, 0.0167, 0.5546], ["P", "1a", 0.4159, 0.7201, 0.0349], ["O", "1a", 0.0379, 0.7046, 0.4502], ["O", "1a", 0.1033, 0.6087, 0.8695], ["O", "1a", 0.367, 0.1499, 0.7241], ["O", "1a", 0.4306, 0.0316, 0.1467], ["O", "1a", 0.4718, 0.5667, 0.1963], ["O", "1a", 0.6256, 0.4211, 0.5314], ["O", "1a", 0.6331, 0.7036, 0.9199], ["O", "1a", 0.8495, 0.3184, 0.0581], ["O", "1a", 0.8566, 0.0449, 0.6833], ["O", "1a", 0.9908, 0.1515, 0.3801]], "relaxed_in": "r²SCAN+U (U = 1.7 eV on Mn)", "starting_structure": "a calculated one from the Alexandria database"}, "ground_state": {"method": "r²SCAN+U", "program": "dft", "energy_above_hull_meV_per_atom": 67, "magnetic_order": "ferrimagnetic"}, "notes_on_the_results": {"notes": ["Every transition is moved up by 1.68 eV, which makes the least direct gap 2.68 eV, as in HSE06. The band gap in HSE06 is 2.62 eV, and without a phonon or the flip of a spin nothing is absorbed between the two.", "The transition across r²SCAN+U's least direct gap, at the zone-boundary point k = (0.5, 0.5, −0.5), is weak: its Kane energy 2|p|²/m is 0.20 eV, as a mean over polarisations. No transition at that point up to 3.0 eV higher has a mean Kane energy of 1 eV. But absorption is strong just above that gap, so the transition across the least direct gap doesn't describe the edge.", "Some polarisation reaches 1 per μm at 2.68 eV, and at 2.94 eV all of them do, a spread of 0.25 eV. The first polarisation lies at 6° from c and the last at 36° from b, 83° apart.", "Up to 10 eV, the mean ε₂, smoothed by 0.1 eV, has peaks of 3.3 at 2.8 eV, 5.5 at 4.5 eV and 5.1 at 5.9 eV.", "The mean index rises by 0.3205 from 656 to 486 nm, for an Abbe number of 4.1, which doesn't count, since the crystal absorbs at or near those wavelengths.", "Sunlight (AM1.5G) offers 4.8 mA/cm² above the band gap of 2.62 eV, of which a film 500 nm thick on a mirror, with no reflection at its front, absorbs 4.2 by direct transitions. With only the radiative loss of a perfect absorber with that gap, a film's efficiency would be 8.9%. That is as uncertain as the absorption near the edge.", "The shift exceeds the gap that it corrects, so the strength of the absorption near the edge is uncertain. Where that absorption is strong, the index is uncertain too, even at long wavelengths. In a magnet one shift for all transitions is crude, and those within an ion's own shell, which colour many such crystals, are missing."]}, "run_times": {"this_property": ["HSE06 single point with band energies (15 atoms, 48 k-points, bands at 4 k-points, spin-polarised): 38 s on 16 vCPUs (AMD EPYC).", "r²SCAN+U single point with independent-particle optics (15 atoms, 280 k-points, 103 bands, k·p interpolation between the k-points, spin-polarised): 1.9 min on 16 vCPUs (Intel Xeon).", "r²SCAN+U single point with independent-particle optics (15 atoms, 280 k-points, 1 k-point for the optics, 29 empty bands, spin-polarised): 86 s on 16 vCPUs (Intel Xeon).", "Together these used 63 vCPU-minutes."]}}